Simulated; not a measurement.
{"formula": "C24H26N4O14", "space_group": "P-1", "property": "Bader charges", "method": {"name": "r²SCAN+rVV10, with Bader's analysis of the density", "program": "our DFT code", "known_error": "In our tests on over 100 crystals, our DFT code's and VASP's mean charges of an element differed by 0.01 e in the median, and by about 0.3 e at most, in perchlorates, where our DFT code's match a calculation with all the electrons."}, "notes": ["Sites are numbered by element in the order of the structure's list, and are given only where an element's atoms differ by 0.05 e or more.", "A Bader charge is not an oxidation state: in a salt it's usually smaller, and in an alloy it also counts how the atoms share the space.", "Our own script averages the atoms' charges, and gives any maximum of the density on a bond between two like atoms of a non-metal or metalloid to those atoms.", "The remaining notes are on the crystal's structure and ground state.", "In a crystal of molecules, the gap in r²SCAN+rVV10 was typically 35 to 45% narrower than by G₀W₀ in our tests."], "values": {"mean_charges_e": {"C": 0.4, "H": 0.26, "O": -1.03, "N": -0.47}, "charges_of_unlike_sites_e": {"C1": -0.03, "C2": 0.23, "C3": 0.55, "C4": 0.56, "C5": 0.0, "C6": 0.0, "C7": -0.04, "C8": 0.01, "C9": 0.0, "C10": -0.02, "C11": 1.7, "C12": 1.81, "H1": 0.06, "H2": 0.12, "H3": 0.04, "H4": 0.14, "H5": 0.08, "H6": 0.05, "H7": 0.67, "H8": 0.12, "H9": 0.06, "H10": 0.08, "H11": 0.65, "H12": 0.63, "H13": 0.64, "O1": -0.49, "O2": -1.24, "O3": -0.48, "O4": -1.26, "O5": -1.24, "O6": -1.26, "O7": -1.23, "N1": 0.37, "N2": -1.32}, "mean_basin_volumes_Å3": {"C": 8.6, "H": 4.7, "O": 16.8, "N": 10.1}}, "structure": {"cell": {"a": 7.717, "b": 8.16, "c": 10.713, "alpha": 92.61, "beta": 70.8, "gamma": 83.03}, "sites": [["C", "2i", 0.0602, 0.174, 0.1153], ["C", "2i", 0.04, 0.1207, 0.7921], ["C", "2i", 0.0651, 0.1435, 0.4618], ["C", "2i", 0.1261, 0.8643, 0.4916], ["C", "2i", 0.145, 0.9026, 0.1716], ["C", "2i", 0.125, 0.8506, 0.8499], ["C", "2i", 0.1403, 0.2993, 0.4195], ["C", "2i", 0.1944, 0.0526, 0.1276], ["C", "2i", 0.1794, -0.0013, 0.7988], ["C", "2i", 0.2672, 0.7158, 0.4763], ["C", "2i", 0.2618, 0.7213, 0.8742], ["C", "2i", 0.3813, 0.0213, 0.7518], ["H", "2i", 0.0752, 0.358, 0.3534], ["H", "2i", 0.0978, 0.2907, 0.0786], ["H", "2i", 0.2354, 0.6503, 0.5661], ["H", "2i", 0.247, 0.8043, 0.1798], ["H", "2i", 0.2897, 0.276, 0.369], ["H", "2i", 0.1106, 0.3886, 0.5058], ["H", "2i", 0.2828, 0.5111, 0.9491], ["H", "2i", 0.3371, 0.0732, 0.1031], ["H", "2i", 0.2679, 0.6282, 0.3955], ["H", "2i", 0.4049, 0.7508, 0.4539], ["H", "2i", 0.4197, 0.2645, 0.9205], ["H", "2i", 0.3938, 0.0224, 0.4029], ["H", "2i", 0.4544, 0.3557, 0.0421], ["O", "2i", 0.043, 0.6096, 0.2464], ["O", "2i", 0.1857, 0.5978, 0.9331], ["O", "2i", 0.2494, 0.297, 0.6954], ["O", "2i", 0.4176, 0.3728, 0.9643], ["O", "2i", 0.4267, 0.7346, 0.8457], ["O", "2i", 0.453, 0.0893, 0.8221], ["O", "2i", 0.4657, 0.9591, 0.6302], ["N", "2i", 0.0855, 0.2807, 0.744], ["N", "2i", 0.1852, 0.008, 0.4555]], "relaxed_in": "r²SCAN+rVV10", "starting_structure": "a measured one from the Crystallography Open Database"}, "ground_state": {"method": "r²SCAN+rVV10", "program": "our DFT code", "energy_above_hull_meV_per_atom": 277, "magnetic_order": "none"}, "notes_on_the_results": {"notes": ["The basins leave out 4% of the cell, where the density is under 0.001 electrons per bohr³.", "The remaining notes are on the crystal's structure and ground state.", "Its volume ends 9% smaller than in the measured structure from which it began. The calculation leaves out thermal and zero-point expansion."]}, "run_times": {"this_property": ["Our DFT code, r²SCAN+rVV10 single point with Bader charges (68 atoms, 72 k-points): 51 s on 16 vCPUs (Intel Xeon)."]}}